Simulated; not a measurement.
{"material": "amorphous Ta₀.₆Y₀.₄O₂.₁ on 4H-SiC", "family": "amorphous insulators on GaN and silicon carbide", "design": {"channel": "4H-SiC", "host": "Ta", "guest": "Y", "share": 0.4, "nitrogen": 0}, "what": "one cell of amorphous Ta₀.₆Y₀.₄O₂.₁", "formula": "Ta19Y13O67", "method": "Quenched from the melt with the learned potential PET-MAD, which also gave the vibrations, and relaxed with its cell in r²SCAN (our DFT code). The gap with vibrations is from one snapshot, so its difference from the gap at rest is noisy. A gap is at Γ. It passes over one filled level for every 20 anions, and up to as many empty ones that are spread over fewer than ten atoms. The optical permittivity is from r²SCAN in VASP.", "check_against_measurements": {"summary": "Barriers for holes were compared with 18 photoemission values from three groups, mostly of simple oxides on GaN. A change of insulator within one group's values was 0.63 eV off, against 1.03 eV for predicting no change, but among the metal oxides alone it was hardly better than predicting no change. Barriers for electrons failed the same check (1.6 eV off, no better than no change), and oxynitrides, the interface's own dipole and the other properties are unchecked.", "properties": {"barrier for holes": {"bar": "missed, with an error in a change of 0.63 eV, where 0.5 was allowed and predicting no change gives 1.03", "least_change_taken_as_resolved": "0.65 eV"}}, "failed": {"barrier for electrons": "an error in a change of 1.63 eV, against a bar of 0.50 and 1.60 for predicting no change"}}, "known_limit": "Against 12 measured cases on GaN and SiC, ten of this method's conduction edges were within about 0.8 eV, as often high as low. MgO's was about 3 eV too low, and that of an oxide of Al and Ti 1.5 eV too high. So a change in the barrier for electrons between insulators was no better than predicting none.", "caveats": ["By our own rule, a cell is partly crystallised if its cations' strongest Bragg peak is over half a perfect crystal's. Glassy ones have 0.15 to 0.4 of it, and some lie between.", "The hybrid's gaps of these glasses can miss those of real films by about 2 eV either way. Silica's is 9.9 eV against a measured 8.9 (Afanas'ev and Stesmans, 2000), and MgO's barriers on GaN are 2.3 eV for holes and 0.1 for electrons, against a measured 1.2 and 2.8 (Supardan and colleagues, 2019)."], "quench_ps": 14.1, "partly_crystallised": false, "density_g_cm3": 6.382, "optical_permittivity_zz": 3.716, "gap_ev": {"r2scan": 4.347, "hse06": 5.432, "dielectric_dependent_pbe0": 6.382, "dielectric_dependent_pbe0_with_vibrations": 6.358}, "cations": {"Ta": {"anions_around": 5.684, "median_bond_angstrom": 1.965}, "Y": {"anions_around": 6.846, "median_bond_angstrom": 2.311}}, "largest_force_left_ev_angstrom": 0.347, "structure_from_learned_potential": {"lattice_angstrom": [[11.372, 0.0, 0.0], [0.0, 11.372, 0.0], [0.0, 0.0, 11.372]], "sites_fractional": [["O", 0.5256, 0.7751, 0.4977], ["Ta", 0.5749, 0.085, 0.7813], ["Ta", 0.2694, 0.072, 0.9256], ["O", 0.0019, 0.5029, 0.0426], ["O", 0.5182, 0.6911, 0.2764], ["O", 0.6837, 0.0458, 0.1845], ["O", 0.963, 0.0134, 0.2221], ["Ta", 0.7088, 0.1624, 0.5441], ["O", 0.884, 0.1888, 0.5701], ["O", 0.4304, 0.1228, 0.8595], ["Y", 0.8586, 0.1821, 0.2353], ["O", 0.2084, 0.1465, 0.7839], ["O", 0.9237, 0.0654, 0.8441], ["O", 0.542, 0.1428, 0.6233], ["O", 0.7757, 0.6275, 0.0507], ["Ta", 0.1764, 0.7289, 0.2709], ["O", 0.0292, 0.6897, 0.9213], ["O", 0.3991, 0.7432, 0.6873], ["Y", 0.209, 0.7654, 0.9703], ["O", 0.5657, 0.472, 0.9865], ["O", 0.0835, 0.7722, 0.1342], ["Ta", 0.0764, 0.324, 0.0081], ["O", 0.302, 0.7629, 0.1465], ["O", 0.2205, 0.3493, 0.083], ["Y", 0.6892, 0.9102, 0.0432], ["O", 0.8706, 0.4454, 0.6353], ["O", 0.1778, 0.334, 0.3065], ["O", 0.1878, 0.5719, 0.2911], ["Y", 0.4753, 0.2957, 0.9748], ["O", 0.7769, 0.1001, 0.3935], ["Ta", 0.8041, 0.1796, 0.8912], ["Y", 0.9872, 0.9997, 0.0328], ["O", 0.5592, 0.1539, 0.3888], ["O", 0.5117, 0.8916, 0.1113], ["O", 0.4693, 0.2932, 0.1721], ["O", 0.5331, 0.9249, 0.7543], ["O", 0.7823, 0.5394, 0.8371], ["Ta", 0.0297, 0.7798, 0.5673], ["O", 0.6656, 0.9774, 0.5247], ["O", 0.9074, 0.3278, 0.3726], ["O", 0.9407, 0.6364, 0.2345], ["Y", 0.3869, 0.1245, 0.4768], ["Ta", 0.9538, 0.3496, 0.5322], ["O", 0.6759, 0.31, 0.4857], ["O", 0.9854, 0.3005, 0.1452], ["Y", 0.2564, 0.4411, 0.4551], ["Ta", 0.6421, 0.0056, 0.3334], ["O", 0.1567, 0.9488, 0.9555], ["Y", 0.7142, 0.5653, 0.6524], ["Y", 0.9749, 0.5211, 0.808], ["O", 0.3582, 0.9021, 0.9065], ["Ta", 0.4658, 0.7935, 0.839], ["O", 0.7014, 0.6428, 0.4694], ["O", 0.7003, 0.2953, 0.2218], ["Y", 0.907, 0.8442, 0.2856], ["O", 0.2917, 0.1152, 0.2999], ["O", 0.2986, 0.2632, 0.5807], ["O", 0.3557, 0.6679, 0.8888], ["O", 0.0424, 0.9219, 0.6404], ["O", 0.5697, 0.4775, 0.3338], ["Y", 0.0198, 0.4498, 0.2682], ["Ta", 0.2339, 0.3199, 0.7226], ["O", 0.4803, 0.9498, 0.3409], ["Y", 0.4021, 0.5446, 0.7294], ["O", 0.0688, 0.7877, 0.3851], ["Ta", 0.3012, 0.2561, 0.2262], ["O", 0.9038, 0.3103, 0.8924], ["Ta", 0.4382, 0.8232, 0.2341], ["Ta", 0.9396, 0.6618, 0.0683], ["O", 0.369, 0.3638, 0.8155], ["Ta", 0.5742, 0.314, 0.3143], ["Ta", 0.6577, 0.5915, 0.9349], ["Ta", 0.3492, 0.7994, 0.534], ["O", 0.8705, 0.8347, 0.0777], ["O", 0.7267, 0.7611, 0.6697], ["O", 0.8372, 0.1284, 0.0432], ["O", 0.1203, 0.3897, 0.8488], ["Ta", 0.7063, 0.8129, 0.5216], ["O", 0.5711, 0.6189, 0.7878], ["O", 0.7141, 0.8531, 0.3288], ["Y", 0.02, 0.1017, 0.6911], ["O", 0.1952, 0.7434, 0.5692], ["O", 0.9808, 0.664, 0.6679], ["O", 0.2387, 0.4735, 0.6534], ["O", 0.3348, 0.9555, 0.559], ["Ta", 0.535, 0.6031, 0.4354], ["O", 0.5397, 0.515, 0.5823], ["O", 0.3911, 0.3161, 0.3694], ["O", 0.1095, 0.1628, 0.9854], ["O", 0.3686, 0.6083, 0.4681], ["O", 0.7346, 0.1471, 0.7179], ["O", 0.075, 0.285, 0.6358], ["O", 0.876, 0.8195, 0.4884], ["O", 0.6877, 0.0167, 0.8928], ["O", 0.3261, 0.1516, 0.057], ["O", 0.5964, 0.7594, 0.9475], ["O", 0.0618, 0.462, 0.47], ["O", 0.3013, 0.8083, 0.3594], ["O", 0.6352, 0.2315, 0.8944]]}, "structure_after_r2scan": {"lattice_angstrom": [[11.644, 0.374, 0.306], [0.374, 10.729, 0.122], [0.306, 0.122, 11.822]], "sites_fractional": [["O", 0.5142, 0.7825, 0.5107], ["Ta", 0.5836, 0.0778, 0.7869], ["Ta", 0.2635, 0.0849, 0.9278], ["O", 0.9582, 0.5118, 0.96], ["O", 0.5182, 0.7245, 0.2954], ["O", 0.6933, 0.0499, 0.1911], ["O", 0.9542, 0.0197, 0.225], ["Ta", 0.7326, 0.1552, 0.5609], ["O", 0.9063, 0.1814, 0.5669], ["O", 0.4369, 0.1237, 0.862], ["Y", 0.8561, 0.2055, 0.2301], ["O", 0.2093, 0.1382, 0.7838], ["O", 0.9225, 0.0268, 0.8696], ["O", 0.5605, 0.1486, 0.637], ["O", 0.7652, 0.6671, 0.004], ["Ta", 0.2065, 0.7274, 0.3072], ["O", 0.0499, 0.7461, 0.9789], ["O", 0.3874, 0.7574, 0.6948], ["Y", 0.229, 0.7662, 0.0196], ["O", 0.5779, 0.4652, 0.9924], ["O", 0.11, 0.7912, 0.1966], ["Ta", 0.0662, 0.3588, 0.0023], ["O", 0.326, 0.7632, 0.178], ["O", 0.1701, 0.436, 0.0789], ["Y", 0.685, 0.8776, 0.05], ["O", 0.883, 0.4646, 0.5904], ["O", 0.1626, 0.2508, 0.2451], ["O", 0.2145, 0.553, 0.299], ["Y", 0.4713, 0.3036, 0.9569], ["O", 0.7874, 0.1112, 0.3989], ["Ta", 0.7996, 0.1547, 0.8945], ["Y", 0.9895, 0.9923, 0.0445], ["O", 0.5831, 0.1907, 0.397], ["O", 0.5127, 0.9155, 0.1204], ["O", 0.4646, 0.282, 0.1523], ["O", 0.5431, 0.9156, 0.7599], ["O", 0.7638, 0.5083, 0.8109], ["Ta", 0.0242, 0.7794, 0.5823], ["O", 0.6714, 0.9718, 0.525], ["O", 0.9193, 0.3356, 0.3634], ["O", 0.9535, 0.6132, 0.1947], ["Y", 0.4304, 0.1265, 0.5038], ["Ta", 0.9673, 0.3394, 0.5126], ["O", 0.7031, 0.3219, 0.5607], ["O", 0.9636, 0.3392, 0.1296], ["Y", 0.2861, 0.4383, 0.4559], ["Ta", 0.6668, 0.0134, 0.3404], ["O", 0.1753, 0.9649, 0.0075], ["Y", 0.686, 0.5162, 0.6357], ["Y", 0.9536, 0.4751, 0.7669], ["O", 0.3518, 0.9126, 0.9058], ["Ta", 0.4544, 0.7895, 0.8389], ["O", 0.6835, 0.6221, 0.4608], ["O", 0.6916, 0.3306, 0.2258], ["Y", 0.9312, 0.8331, 0.291], ["O", 0.3233, 0.0347, 0.2326], ["O", 0.3133, 0.2662, 0.5815], ["O", 0.3464, 0.6648, 0.8962], ["O", 0.0095, 0.9349, 0.6401], ["O", 0.4981, 0.4679, 0.3473], ["Y", 0.0611, 0.4367, 0.2589], ["Ta", 0.2281, 0.323, 0.7159], ["O", 0.504, 0.9794, 0.3569], ["Y", 0.3799, 0.5529, 0.7289], ["O", 0.0751, 0.7536, 0.4126], ["Ta", 0.3104, 0.2011, 0.2096], ["O", 0.8929, 0.2707, 0.8183], ["Ta", 0.4308, 0.8722, 0.2474], ["Ta", 0.927, 0.6648, 0.0476], ["O", 0.3535, 0.3652, 0.8103], ["Ta", 0.5483, 0.3148, 0.2831], ["Ta", 0.6533, 0.5838, 0.9138], ["Ta", 0.3384, 0.8163, 0.546], ["O", 0.8682, 0.8372, 0.1019], ["O", 0.717, 0.724, 0.6583], ["O", 0.84, 0.1583, 0.0422], ["O", 0.1168, 0.3892, 0.8392], ["Ta", 0.711, 0.7937, 0.5195], ["O", 0.5521, 0.6052, 0.7877], ["O", 0.7341, 0.8476, 0.3364], ["Y", 0.0092, 0.1137, 0.72], ["O", 0.1907, 0.7674, 0.5917], ["O", 0.9908, 0.6611, 0.6892], ["O", 0.2347, 0.4825, 0.6425], ["O", 0.3284, 0.9829, 0.5708], ["Ta", 0.5196, 0.6201, 0.4326], ["O", 0.5055, 0.5191, 0.5776], ["O", 0.369, 0.2629, 0.3508], ["O", 0.1078, 0.1837, 0.9798], ["O", 0.3486, 0.6379, 0.4594], ["O", 0.7545, 0.0988, 0.7162], ["O", 0.0725, 0.2984, 0.647], ["O", 0.8757, 0.7974, 0.4956], ["O", 0.6878, 0.0055, 0.9091], ["O", 0.3178, 0.1931, 0.0373], ["O", 0.5722, 0.7544, 0.946], ["O", 0.1044, 0.4067, 0.4463], ["O", 0.2984, 0.8503, 0.3798], ["O", 0.6354, 0.2319, 0.874]]}, "run_times": ["r²SCAN and HSE06 on the channel's crystal in our DFT code (8 atoms): 8 s on 16 vCPUs (Intel Xeon).", "melt, quench and vibrations of the glass with PET-MAD, 6 runs (99 atoms): 1,060 to 2,200 s each on 4 vCPUs (AMD EPYC, Intel Xeon).", "r²SCAN relaxation of the glass in our DFT code, 6 runs (99 atoms): 220 to 513 s each on 16 vCPUs (AMD EPYC, Intel Xeon).", "levels of the glass in our DFT code, once with HSE06 and twice with dielectric-dependent PBE0, 6 runs (99 atoms): 176 to 459 s each on 16 vCPUs (AMD EPYC, Intel Xeon).", "melt and quench of the insulator on the channel with PET-MAD, 10 runs (273 atoms): 1,175 to 2,125 s each on 16 vCPUs (AMD EPYC, Intel Xeon).", "r²SCAN relaxation of the stack in our DFT code, 10 runs (369 atoms): 215 to 579 s each on 16 vCPUs (AMD EPYC, Intel Xeon)."]}